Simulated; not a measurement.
{"title": "HCl breaking the Si–Si back bond of (*Si)₂SiCl₂, on Si(111), with one H on each top Si atom (after 1 HCl)", "sort": "cleavage of a back bond", "process": "chemical etching, by neutral molecules or atoms in a vacuum, with no ions, light or solvent", "equation": "(*Si)₂SiCl₂ + HCl(g) → (*Si)SiCl₃ + *SiH", "notation": "A star marks an atom that is bound to the rest of the solid, a dot a dangling bond, and (g) one molecule or atom in the gas.", "surface": "Si(111), with one H on each top Si atom. On the reacting Si atom, Cl took the place of H. The surface had already been through (*Si)₃SiCl + HCl(g) → (*Si)₂SiCl₂ + *SiH. Each earlier step gave the lowest such product that a search found, whatever its barrier.", "molecules": ["HCl, hydrogen chloride"], "series": [{"series": "A molecule breaks one of a surface atom's bonds (the proton's relay: none; the surface: Si(111), with one H on each top Si atom; the site: 1; the bond: to *Si (a back bond); the atom's end groups: Cl₂; the atom's bonds to the solid: 2; the earlier steps: 1 × HCl)", "what_changes": "the etchant", "here": "HCl"}, {"series": "A molecule breaks one of a surface atom's bonds (the etchant: HCl; the proton's relay: none; the atom's end groups: Cl₂; the atom's bonds to the solid: 2; the earlier steps: 1 × HCl; the kind of bond: one to the solid)", "what_changes": "the surface and its site, and where an atom has unlike bonds the one that breaks", "here": "Si(111), with one H on each top Si atom; site 1; (*Si)₂SiCl₂; bond to *Si (a back bond)"}, {"series": "A molecule breaks one of a surface atom's bonds (the etchant: HCl; the proton's relay: none; the surface: Si(111), with one H on each top Si atom; the site: 1; the atom's end groups at first: Cl; the kind of bond: one to the solid; the earlier steps' gas: HCl)", "what_changes": "the number of earlier steps on that atom", "here": "1, (*Si)₂SiCl₂, bond to *Si (a back bond)"}, {"series": "A molecule breaks one of a surface atom's bonds (the etchant: HX; the proton's relay: none; the surface: Si(111), with one H on each top Si atom; the site: 1; the bond: to *Si (a back bond); the atom's end groups: X₂; the atom's bonds to the solid: 2; the earlier steps: 1 × HX)", "what_changes": "the halogen X", "here": "Cl"}], "method": {"slab": "The slab was cut from the bulk crystal, with 3 bilayers and an H-capped back. The lowest bilayer and its H are held. For this record DFT relaxed all but the 27 held atoms of the slab's 74 (Si₅₄H₁₈Cl₂), in a periodic cell of 11.53 by 11.53 Å at 120° (1.15 nm²) that is 25 Å high.", "dft": "Plane-wave PAW DFT, with a cutoff of 510 eV (around which the plane waves fade out), a 2×2 mesh of k-points shifted from Γ by 0.5 and 0.5 of a step, Gaussian smearing of 0.01 eV and a dipole correction. Each gas is one molecule in a box, at the same cutoff. Structures were converged on r²SCAN+rVV10's own forces, to 0.03 eV/Å unless a doubt says otherwise, by our optimiser, in which a learned potential only chooses the next point. Each energy is then a single point with a search for lower electronic states, magnetic ones included. The values in HSE06-D3(BJ), rev-vdW-DF2, RPBE and ωB97M-V are such single points on r²SCAN+rVV10's structures, and not those methods' own minima or saddles. RPBE has no dispersion term, so can put a state that dispersion binds, as it does a large adsorbed molecule, far too high.", "search": "Paths were searched with the potential PET-MAD (PET-MAD-S 1.6, learned from r²SCAN without spin), with D3(BJ) added. From 2 choices of reacting atoms it relaxed 95 poses with the bonds half made, tried to climb from 1 of them to saddles, and drove the bonds from 10 other starts, and found 11 paths, repeats included. 4 of the lowest paths were then tried in DFT. The record gives one that runs downhill from the gas if there is one, and otherwise the lowest, preferring those without side reactions. Each saddle has a negative curvature in DFT, and was followed down on both sides. A lower path, or another reaction altogether, may exist. Any barrier between the gas and the path's start wasn't searched for in DFT. Beside those counts, a second search from 21 new starts, with another learned potential, offered DFT two further paths. The path that is given came from it. The lowest product was also sought by a second search, from new starts.", "clusters": "A value “on a cluster” is the slab's in ωB97M-V, plus the named method's less ωB97M-V's on H13Cl3Si6, which is cut from each structure around the reacting atoms, with H on its 10 cut bonds. A gas is its own cluster. Those runs are the DFT code's, all-electron and scalar-relativistic, with the functionals in x2c-TZVPPall with added diffuse functions, and with no counterpoise correction. CCSD(T) is on restricted Hartree–Fock orbitals, with a frozen core and frozen natural orbitals, in x2c-TZVPPall, and MP2 adds the step to x2c-QZVPPall with diffuse functions, without extrapolating. Whatever the cluster leaves out, such as most of a molecule's binding by dispersion, stays the hybrid's. As a test of the cut, the change from r²SCAN+rVV10 to ωB97M-V in the barrier differs by 0.00 eV between cluster and slab, or 0% of that value.", "zero_point_terms": "They are harmonic, from the vibrations of 12 atoms at and around the reacting bonds, with all the others held.", "warnings": "The optimiser's points go through the program's interface for dynamics, which can warn of a trajectory's energy whenever the search jumps to an unrelated structure. A real change of electronic state at a given structure shows against its single point, and is then listed as a doubt."}, "known_errors": ["Where 17 saddles from the same search were set against experiments, mostly for small molecules on silicon and metals, r²SCAN+rVV10's energy from the gas was off by 0.38 eV on average (70% of their mean size), and too low in 16. Against seven measured activation energies of eliminations from silanes, halodisilanes and germanes in the gas, r²SCAN+rVV10 with zero-point terms was off by 0.18 eV on average (8%), and missed our mark on the changes between like reactions (0.28 eV off, or about 100% of their mean size). On those molecules ωB97M-V (7%) and CCSD(T) (5%) met our marks. The highest step of one atom's removal didn't predict the measured activation energies of eight whole etches of Si and SiO₂, and missed our mark. Three of those, all by halogens or their atoms, had a stage for which no path to a stable product was found, and the other five were off by 0.8 eV on average (about 80%).", "In a random 44 steps with a whole barrier, a harder search from another seed moved that by a mean 0.04 eV (3%), and lowered no highest saddle by over 0.05 eV, but in two it found only a barrier 0.3 or 0.5 eV (5 or 48%) higher. Of eight with a partial or stray path, it lowered one by 1.05 eV (75% of those barriers' mean). Of 11 with no barrier, it gave a saddle in one. ", "Energies are electronic ones, extrapolated to no smearing, with no zero-point, thermal or entropy terms and no spin–orbit coupling. They hold for this slab and coverage, and the slab's size wasn't varied for this case.", "A surface that earlier steps prepared may not be in its lowest form. "], "reacting_bonds": {"mechanism_searched": "The reacting Si atom gains Cl, and the Si atom from which it parts gains H.", "site_and_mechanism": "directly", "bonds_to_form": ["Si46–Cl75", "Si45–H76"], "bonds_to_break": ["Cl75–H76", "Si46–Si45"]}, "outcome": "One saddle was found on the path.", "values": [{"quantity": "barrier", "definition": "The energy of the saddle less that of the path's start.", "eV": {"r²SCAN+rVV10": 1.7, "CCSD(T) on a cluster": 2.06, "HSE06-D3(BJ)": 1.88, "rev-vdW-DF2": 1.63, "RPBE": 2.0, "ωB97M-V": 2.01}, "agreement": "The slab's 4 methods with dispersion span 0.38 eV, or 22% of r²SCAN+rVV10's value.", "zero_point_term_to_add_eV": {"r²SCAN+rVV10": -0.07}}, {"quantity": "saddle's energy from the gas", "definition": "The energy of the saddle less that of the reactants apart. It's negative where the saddle lies below the gas's level.", "eV": {"r²SCAN+rVV10": 1.5, "CCSD(T) on a cluster": 1.87, "HSE06-D3(BJ)": 1.63, "rev-vdW-DF2": 1.42, "RPBE": 2.02, "ωB97M-V": 1.81}, "agreement": "The slab's 4 methods with dispersion agree on the sign, and span 0.39 eV, or 26% of r²SCAN+rVV10's value. RPBE, without dispersion, has the same sign as r²SCAN+rVV10.", "zero_point_term_to_add_eV": {"r²SCAN+rVV10": -0.03}}, {"quantity": "reverse barrier", "definition": "The energy of the saddle less that of the path's end.", "eV": {"r²SCAN+rVV10": 1.96, "CCSD(T) on a cluster": 2.3, "HSE06-D3(BJ)": 1.99, "rev-vdW-DF2": 1.8, "RPBE": 2.05, "ωB97M-V": 2.35}, "agreement": "The slab's 4 methods with dispersion span 0.55 eV, or 28% of r²SCAN+rVV10's value.", "zero_point_term_to_add_eV": {"r²SCAN+rVV10": -0.1}}, {"quantity": "adsorption energy", "definition": "The energy of the path's start less that of the reactants apart. It's negative where the gas binds, before it reacts. Only places near the reacting sites were searched.", "eV": {"r²SCAN+rVV10": -0.21, "CCSD(T) on a cluster": -0.19, "HSE06-D3(BJ)": -0.25, "rev-vdW-DF2": -0.21, "RPBE": 0.02, "ωB97M-V": -0.2}, "agreement": "The slab's 4 methods with dispersion agree on the sign, and span 0.05 eV, or 24% of r²SCAN+rVV10's value.", "zero_point_term_to_add_eV": {"r²SCAN+rVV10": 0.04}}, {"quantity": "reaction energy", "definition": "The energy of the path's end less that of the reactants apart. It's negative where the step releases energy. The product is the minimum in which this path ends, and may not be the lowest.", "eV": {"r²SCAN+rVV10": -0.46, "CCSD(T) on a cluster": -0.43, "HSE06-D3(BJ)": -0.36, "rev-vdW-DF2": -0.38, "RPBE": -0.02, "ωB97M-V": -0.55}, "agreement": "The slab's 4 methods with dispersion agree on the sign, and span 0.19 eV, or 41% of r²SCAN+rVV10's value.", "zero_point_term_to_add_eV": {"r²SCAN+rVV10": 0.07}}], "rate_constants": {"about": "log₁₀ of rates in s⁻¹ over one saddle at one site, by harmonic transition-state theory. Each takes its method's energies, and r²SCAN+rVV10's quantum vibrations of the atoms that the zero-point terms cover, with those under 50 cm⁻¹ raised to that. The spread is that of the methods with dispersion. It isn't the whole error, since tunnelling, other paths, anharmonic motion and the other atoms' entropy are left out. None is given where a barrier is too low for the theory, or from a molecule that the method binds by under 3kT. They haven't been checked against measurements, and aren't rates of growth or etching.", "tables": [{"of": "From the gas over the saddle. It's for a free site and an ideal gas at 1 Torr, and holds while adsorbed molecules mostly desorb again. None is given where they would mostly fill the site.", "rates": [{"celsius": 25, "log10_per_second": {"r²SCAN+rVV10": -22.0, "CCSD(T) on a cluster": -28.3, "HSE06-D3(BJ)": -24.3, "rev-vdW-DF2": -20.7, "RPBE": -31.0, "ωB97M-V": -27.3}, "spread_in_decades": 7.6}, {"celsius": 250, "log10_per_second": {"r²SCAN+rVV10": -11.4, "CCSD(T) on a cluster": -15.0, "HSE06-D3(BJ)": -12.7, "rev-vdW-DF2": -10.6, "RPBE": -16.5, "ωB97M-V": -14.3}, "spread_in_decades": 4.4}, {"celsius": 600, "log10_per_second": {"r²SCAN+rVV10": -5.6, "CCSD(T) on a cluster": -7.7, "HSE06-D3(BJ)": -6.3, "rev-vdW-DF2": -5.1, "RPBE": -8.6, "ωB97M-V": -7.3}, "spread_in_decades": 2.6}]}, {"of": "From the path's start over the saddle. The molecule can desorb instead, so this doesn't rank gases by how readily they react.", "rates": [{"celsius": 25, "log10_per_second": {"r²SCAN+rVV10": -15.8, "CCSD(T) on a cluster": -21.8, "HSE06-D3(BJ)": -18.8, "rev-vdW-DF2": -14.6, "RPBE": null, "ωB97M-V": -20.9}, "spread_in_decades": 7.2}, {"celsius": 250, "log10_per_second": {"r²SCAN+rVV10": -4.0, "CCSD(T) on a cluster": -7.4, "HSE06-D3(BJ)": -5.7, "rev-vdW-DF2": -3.3, "RPBE": null, "ωB97M-V": -6.9}, "spread_in_decades": 4.1}]}, {"of": "Backwards from the path's end over the saddle.", "rates": [{"celsius": 25, "log10_per_second": {"r²SCAN+rVV10": -19.0, "CCSD(T) on a cluster": -24.7, "HSE06-D3(BJ)": -19.5, "rev-vdW-DF2": -16.4, "RPBE": -20.5, "ωB97M-V": -25.6}, "spread_in_decades": 9.2}, {"celsius": 250, "log10_per_second": {"r²SCAN+rVV10": -5.3, "CCSD(T) on a cluster": -8.5, "HSE06-D3(BJ)": -5.6, "rev-vdW-DF2": -3.8, "RPBE": -6.1, "ωB97M-V": -9.1}, "spread_in_decades": 5.3}, {"celsius": 600, "log10_per_second": {"r²SCAN+rVV10": 2.1, "CCSD(T) on a cluster": 0.1, "HSE06-D3(BJ)": 1.9, "rev-vdW-DF2": 3.0, "RPBE": 1.6, "ωB97M-V": -0.2}, "spread_in_decades": 3.2}]}]}, "notes": ["A separate search over sites and conformers found no product of this equation alone that lies more than 0.05 eV below this path's."], "states": {"about": "All of these are r²SCAN+rVV10's, unless a key names another method. An atom's number is its place in the cell, and a bonded neighbour is any atom within about 1.3 times the sum of the covalent radii, which at a saddle can be a mere contact. Energies count from the surface before the step, with any arriving gas far away. An imaginary wavenumber is from DFT's curvature along a direction that the optimiser's model gave, so its size is a lower limit. Stiff vibrations are the harmonic ones above 1300 cm⁻¹, of the atoms around the reacting bonds alone. Bader's charges are left out where their basins were doubtful, and on a slab with covalent bonds between like atoms, where their signs can mislead. Löwdin's are on another scale, and are too positive by the electrons that their orbitals miss, as their mean shows. A slab's gap and edges are those of the whole thin slab at its k-points, surface states and underside included, so they aren't the material's own. Those points omit Γ, so they can overstate even the slab's gap, and serve only to compare states. Where a molecule has no bound empty level, its LUMO is a state of its box. The dipole is the whole cell's, and is positive where its positive end is on top.", "in_order": [{"state": "the surface before the step", "is": "a minimum", "lengths_Å": {"Si46–Si45": 2.38}, "stiff_vibrations_per_cm": [2155, 2188], "bonded_neighbours_Å": {"Si45": "Si48 2.35, Si54 2.35, Si46 2.38, Si30 2.41", "Si46": "Cl73 2.09, Cl72 2.11, Si45 2.38, Si43 2.38"}, "loewdin_charges_e": {"Si45": -0.01, "Si46": 0.64, "mean of all atoms": 0.04}, "gap_eV": {"r²SCAN+rVV10": 1.48, "HSE06-D3(BJ)": 1.9}, "band_edges_from_the_vacuum_eV": {"r²SCAN+rVV10": {"highest_filled": -5.39, "lowest_empty": -3.91}, "HSE06-D3(BJ)": {"highest_filled": -5.64, "lowest_empty": -3.74}}, "dipole_e_Å": -0.2}, {"state": "the arriving gas", "is": "a molecule of HCl", "lengths_Å": {"Cl75–H76": 1.28}, "stiff_vibrations_per_cm": [2972], "bonded_neighbours_Å": {"Cl75": "H76 1.28", "H76": "Cl75 1.28"}, "loewdin_charges_e": {"Cl75": -0.19, "H76": 0.28, "mean of all atoms": 0.05}, "homo_lumo_gap_eV": {"r²SCAN+rVV10": 7.77, "HSE06-D3(BJ)": 8.29}}, {"state": "the path's start", "is": "a minimum", "energy_eV": -0.21, "lengths_Å": {"Si46–Cl75": 4.73, "Si45–H76": 3.95, "Cl75–H76": 1.29, "Si46–Si45": 2.38}, "stiff_vibrations_per_cm": [2178, 2201, 2790], "bonded_neighbours_Å": {"Si45": "Si48 2.35, Si54 2.35, Si46 2.38, Si30 2.41", "Si46": "Cl73 2.09, Cl72 2.13, Si45 2.38, Si43 2.38", "Cl75": "H76 1.29", "H76": "Cl75 1.29"}, "loewdin_charges_e": {"Si45": -0.01, "Si46": 0.62, "Cl75": -0.21, "H76": 0.25, "mean of all atoms": 0.04}, "gap_eV": {"r²SCAN+rVV10": 1.48, "HSE06-D3(BJ)": 1.9}, "dipole_e_Å": -0.36}, {"state": "the saddle", "is": "a saddle", "energy_eV": 1.5, "lengths_Å": {"Si46–Cl75": 2.87, "Si45–H76": 1.82, "Cl75–H76": 1.79, "Si46–Si45": 2.8}, "angles_deg": {"H76–Cl75–Si46": 35, "Si45–Si46–Cl75": 74, "Cl75–H76–Si45": 144, "Si46–Si45–H76": 37}, "imaginary_wavenumber_per_cm": 733, "stiff_vibrations_per_cm": [2199, 2214], "bonded_neighbours_Å": {"Si45": "H76 1.82, Si54 2.34, Si48 2.36, Si30 2.42, Si46 2.80", "Si46": "H76 1.73, Cl72 2.07, Cl73 2.08, Si43 2.38, Si45 2.80", "Cl75": "none", "H76": "Si46 1.73, Si45 1.82"}, "loewdin_charges_e": {"Si45": 0.12, "Si46": 0.76, "Cl75": -0.42, "H76": 0.06, "mean of all atoms": 0.04}, "gap_eV": {"r²SCAN+rVV10": 1.3, "HSE06-D3(BJ)": 1.74}, "dipole_e_Å": -0.47}, {"state": "the path's end", "is": "a minimum", "energy_eV": -0.46, "lengths_Å": {"Si46–Cl75": 2.05, "Si45–H76": 1.48, "Cl75–H76": 3.79, "Si46–Si45": 4.1}, "stiff_vibrations_per_cm": [2156, 2187, 2221], "bonded_neighbours_Å": {"Si45": "H76 1.48, Si54 2.32, Si48 2.33, Si30 2.34", "Si46": "Cl72 2.05, Cl75 2.05, Cl73 2.06, Si43 2.42", "Cl75": "Si46 2.05", "H76": "Si45 1.48"}, "loewdin_charges_e": {"Si45": 0.14, "Si46": 0.88, "Cl75": -0.2, "H76": -0.09, "mean of all atoms": 0.04}, "gap_eV": {"r²SCAN+rVV10": 1.47, "HSE06-D3(BJ)": 1.91}, "dipole_e_Å": -0.22}]}, "structures": {"about": "Positions in Å of the reacting groups and the atoms that hold them, with the vacuum along +z. The minima and saddles are r²SCAN+rVV10's. The slab is periodic in its plane, so two bonded atoms may be printed a cell apart.", "the path's start": "Si30 3.83 2.26 11.52; Si43 1.84 5.52 13.92; Si45 3.77 2.15 13.92; Si46 3.30 4.12 15.17; Si48 5.76 1.08 14.59; Si54 1.83 0.98 14.53; Cl72 2.05 3.43 16.77; Cl73 4.72 4.91 16.47; Cl75 3.79 0.60 18.29; H76 3.25 1.67 17.81", "the saddle": "Si30 3.85 2.27 11.52; Si43 1.78 5.50 13.87; Si45 3.83 2.11 13.94; Si46 3.24 4.42 15.41; Si48 5.78 0.97 14.59; Si54 1.84 1.05 14.57; Cl72 2.09 3.45 16.84; Cl73 3.92 6.01 16.56; Cl75 5.53 3.25 16.69; H76 4.43 3.18 15.28", "the path's end": "Si30 3.84 2.19 11.40; Si43 1.78 5.62 14.11; Si45 3.76 2.14 13.74; Si46 2.65 5.12 16.31; Si48 5.71 1.15 14.54; Si54 1.84 1.05 14.48; Cl72 2.83 3.18 16.95; Cl73 1.21 5.93 17.55; Cl75 4.39 6.01 16.94; H76 3.63 3.55 14.15"}, "run_times": ["r²SCAN+rVV10 relaxation, with the learned potential PET-MAD choosing the steps, 9 runs (72 to 76 atoms): 19 to 65 s each on 16 vCPUs (AMD EPYC).", "r²SCAN+rVV10 single point, with a search for lower electronic states, 12 runs (72 to 76 atoms): 44 to 97 s each on 16 vCPUs (AMD EPYC, Intel Xeon).", "search for the lowest product with the learned potential PET-MAD and D3(BJ), 2 runs (74 to 76 atoms): 173 to 237 s each on 16 vCPUs (AMD EPYC).", "r²SCAN+rVV10 relaxation of a molecule in the DFT code, with the learned potential PET-MAD choosing the steps (2 atoms): 11 s on 8 vCPUs (AMD EPYC).", "r²SCAN+rVV10 single point of a molecule in the DFT code, with a search for lower electronic states (2 atoms): 14 s on 8 vCPUs (AMD EPYC).", "relaxations with the learned potential PET-MAD and D3(BJ) (74 atoms): 112 s on 8 vCPUs (AMD EPYC).", "search for the step's paths with the learned potential PET-MAD and D3(BJ) (76 atoms): 618 s on 16 vCPUs (AMD EPYC).", "starts for a second search with the learned potential PET-MAD and D3(BJ) (76 atoms): 186 s on 8 vCPUs (AMD EPYC).", "searches for saddles and their ends with a learned potential, and not DFT (76 atoms): 9 s on one shared H100.", "single points on a second search's paths with the learned potential PET-MAD and D3(BJ) (76 atoms): 52 s on 4 vCPUs (AMD EPYC).", "r²SCAN+rVV10 search for saddles and their ends in the DFT code, with the learned potential PET-MAD choosing the steps (76 atoms): 462 s on 16 vCPUs (AMD EPYC).", "first guesses at the step's saddles with the learned potential PET-MAD and D3(BJ) (76 atoms): 183 s on 16 vCPUs (AMD EPYC).", "relaxations with a learned potential, and not DFT (76 atoms): 96 s on one shared H100.", "checks of the proposed structures with the learned potential PET-MAD and D3(BJ) (76 atoms): 18 s on 8 vCPUs (AMD EPYC).", "rev-vdW-DF2 single point of a molecule in the DFT code, with a search for lower electronic states (2 atoms): 8 s on 8 vCPUs (AMD EPYC).", "RPBE single point of a molecule in the DFT code, with a search for lower electronic states (2 atoms): 5 s on 8 vCPUs (AMD EPYC).", "HSE06-D3(BJ) single point of a molecule in the DFT code, with a search for lower electronic states (2 atoms): 11 s on 8 vCPUs (AMD EPYC).", "ωB97M-V single point of a molecule in the DFT code, with a search for lower electronic states (2 atoms): 29 s on 8 vCPUs (AMD EPYC).", "rev-vdW-DF2 single point, with a search for lower electronic states (74 atoms): 35 s on 16 vCPUs (AMD EPYC).", "RPBE single point, with a search for lower electronic states (74 atoms): 42 s on 16 vCPUs (Intel Xeon).", "HSE06-D3(BJ) single point, with a search for lower electronic states (74 atoms): 17 s on one H200.", "ωB97M-V single point, with a search for lower electronic states (74 atoms): 29 s on one H200.", "rev-vdW-DF2 single points on 3 structures in the DFT code, with a search for lower electronic states (76 atoms): 214 s on 16 vCPUs (Intel Xeon).", "RPBE single points on 3 structures in the DFT code, with a search for lower electronic states (76 atoms): 84 s on 16 vCPUs (AMD EPYC).", "HSE06-D3(BJ) single points on 3 structures in the DFT code, with a search for lower electronic states (76 atoms): 40 s on one H200.", "ωB97M-V single points on 3 structures in the DFT code, with a search for lower electronic states (76 atoms): 90 s on one H200.", "r²SCAN+rVV10 force constants by finite differences in the DFT code, 4 runs (74 to 76 atoms): 349 to 426 s each on 16 vCPUs (AMD EPYC).", "r²SCAN+rVV10 force constants by finite differences in the DFT code (2 atoms): 21 s on 8 vCPUs (AMD EPYC).", "single points of a molecule or a capped cluster in HSE06-D3(BJ), ωB97M-V, r²SCAN+rVV10, in a triple-zeta basis, in the DFT code, 5 runs (2 to 22 atoms): 4 to 43 s each on 8 vCPUs (AMD EPYC).", "CCSD(T) of a molecule or a capped cluster in a triple-zeta basis, with MP2 in a quadruple-zeta one, in the DFT code (20 atoms): 227 s on 16 vCPUs (Intel Xeon).", "CCSD(T) of a molecule or a capped cluster in a triple-zeta basis, with MP2 in a quadruple-zeta one, in the DFT code (2 atoms): 4 s on 8 vCPUs (AMD EPYC).", "CCSD(T) of a molecule or a capped cluster in a triple-zeta basis, with MP2 in a quadruple-zeta one, in the DFT code, 3 runs (22 atoms): 45 to 164 s each on 32 vCPUs (AMD EPYC, Intel Xeon)."]}